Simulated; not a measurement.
{"material": "amorphous SiO₂/largely crystalline HfO₂ with an oxide layer of 50% Ba and 50% Po", "family": "dipole layers between amorphous silica and largely crystalline hafnia", "design": {"dopant": "Ba", "codopant": "Po", "share": 50}, "added_cations_1e14_per_cm2": {"Ba": 3.63, "Po": 3.63}, "method": "Learned potentials made this structure. NEP89 quenched the two films, and PET-MAD relaxed them, and then, with every mass set to 25 u, melted the middle of the stack at 5000 K, held it at 3200 K for 4.5 ps, cooled it to 1400 K in 9 ps and then to 100 K, and relaxed it. r²SCAN at 500 eV (PAW, Γ point, dipole correction) then relaxed it for up to 12 steps, towards 0.12 eV/Å. Atoms tagged 0 stayed where the potentials put them, and those tagged 2 moved as one body. The undoped stacks' and crystalline oxides' values were calculated beforehand in the DFT code, with the same PAW files. A threshold shift is the vacuum step of a blank, which is the same stack with a layer of HfO₂, less this stack's.", "check_against_measurements": "This method missed its check: for six elements, differences between mean shifts were 0.32 V off, where 0.25 was allowed and predicting no change gives 0.44. That supports a large change's direction, and not its size. The other quantities are unchecked. No measured shift was compared for Ba. No measured shift was compared for Po.", "limits": "There is no silicon channel, gate metal or fixed charge, and the layer was put at the interface by hand. The potentials have no explicit long-range electrostatics. PET-MAD's energies favour large dipoles more than r²SCAN's do, so it probably exaggerates differences between layers. The slab's free faces can set its gap. The melt's height is fixed by an assumed volume for each oxide, which the added thickness mostly repeats.", "note": "This is one small glass. Its step scatters from glass to glass by 0.6 to 1.2 V, depending on the layer, so only the mean of many is a prediction. A state's shares are as the DFT code divides it among the atoms, and another division would give other shares.", "zero_of_the_shifts": "The blank only adds HfO₂ to HfO₂, which should shift nothing, yet its vacuum step lies 0.26 ± 0.05 V from that of the stack with no layer, for an unknown cause. So the zero of these shifts is unsure by about that much, and those from the blank were mostly more negative than the measured ones.", "threshold_shift_of_all_cells_V": {"mean": -1.152, "standard_error": 0.073, "cells": 127, "mean_from_the_stack_with_no_layer": -0.888}, "r2SCAN": {"vacuum_step_hafnia_less_silica_eV": 0.035, "slab_gap_eV": 2.018, "highest_filled_state_shares": {"Si": 0.01, "O": 0.94, "Hf": 0.05, "Po": 0.0, "Ba": 0.0}, "lowest_empty_state_shares": {"Si": 0.04, "O": 0.46, "Hf": 0.0, "Po": 0.49, "Ba": 0.0}, "threshold_shift_V": -2.057, "largest_force_left_eV_per_angstrom": 0.158, "dopants": {"Ba": {"effective_coordination_number": 5.93, "oxygen_bond_angstrom": 2.757, "share_of_its_oxygens_on_Si": 0.43, "share_of_its_oxygens_on_Hf": 0.65}, "Po": {"effective_coordination_number": 3.4, "oxygen_bond_angstrom": 2.045, "share_of_its_oxygens_on_Si": 0.53, "share_of_its_oxygens_on_Hf": 0.33}}, "Si_O_Si_bridges": 41, "oxygens_on_one_Si": 14, "O_O_bonds": 0}, "structure_from_the_learned_potentials": {"cell_angstrom": [10.5, 10.5, 30.0], "elements": "Si O Si O Si O Si Si O O O Si O Si O O O Si O O O O Si O Si O O O O Si O O O O O O Si Si Si Si Si O O O O O Si O O O O O O O O O Si O O O Si Si O O O Si O Si O O Si Si O O Hf Hf O O Hf O Hf O O O O Hf Hf O Hf O Hf O O Hf O O O O O Hf O Hf O O O O Hf O O O O Hf O O Hf O O Hf Hf O O Hf O Hf Hf O Hf O O O Hf O O O Hf O O O O O O Hf Hf O O Po O O Po O Ba O O Po O Ba Po Ba O O O Ba O O", "tags": "01010000111111011111110110011001001011101000011110000010000101001101001012122112212112211222111221112121111122121111221112221212122122122212122211111111111111111111", "positions_angstrom": [[3.743, 9.258, 7.464], [2.987, 0.894, 12.497], [0.996, 9.025, 6.622], [2.942, 4.667, 9.49], [5.669, 6.847, 7.63], [3.729, 0.395, 7.677], [1.188, 6.043, 6.303], [9.689, 3.949, 6.072], [8.974, 9.259, 12.864], [8.439, 8.345, 10.335], [7.782, 2.806, 14.416], [8.72, 1.338, 9.509], [1.385, 7.546, 10.404], [10.207, 3.319, 11.094], [6.398, 7.084, 9.055], [5.085, 2.846, 14.769], [6.079, 7.613, 13.498], [2.032, 4.588, 17.714], [0.176, 4.575, 10.15], [5.319, 5.262, 12.712], [5.844, 4.279, 17.286], [9.596, 3.751, 12.557], [3.985, 4.706, 6.424], [0.844, 8.69, 13.94], [6.332, 2.238, 13.946], [5.349, 4.508, 5.499], [6.988, 3.467, 7.332], [8.875, 0.271, 10.692], [0.432, 0.493, 12.843], [10.188, 5.199, 8.737], [9.614, 4.097, 7.699], [8.937, 2.739, 10.276], [8.946, 6.193, 9.022], [3.477, 3.138, 6.663], [3.926, 3.34, 11.423], [4.702, 2.614, 8.745], [6.649, 6.277, 12.794], [8.207, 9.509, 11.446], [4.224, 3.723, 9.794], [4.295, 1.884, 7.36], [8.668, 4.084, 13.876], [2.595, 9.152, 6.315], [4.532, 5.652, 7.675], [8.241, 4.316, 5.366], [0.747, 9.041, 8.233], [5.671, 4.407, 10.238], [5.422, 3.931, 11.783], [6.622, 9.703, 11.677], [9.668, 4.479, 15.047], [8.18, 1.117, 6.328], [0.695, 7.567, 5.956], [9.844, 1.242, 8.337], [0.072, 10.287, 6.134], [0.232, 5.026, 5.485], [1.621, 10.202, 10.487], [2.716, 5.594, 5.899], [6.854, 4.629, 6.181], [5.634, 1.477, 6.548], [7.288, 1.22, 8.739], [7.684, 5.399, 13.697], [9.772, 1.103, 6.686], [10.22, 9.887, 13.787], [5.046, 8.304, 7.127], [3.22, 8.6, 8.857], [7.342, 6.298, 11.335], [7.791, 6.941, 9.901], [6.85, 6.189, 6.691], [1.722, 8.897, 9.526], [0.929, 5.877, 7.914], [10.278, 2.436, 5.888], [1.585, 0.786, 11.737], [7.044, 1.832, 7.243], [5.567, 0.975, 17.281], [3.112, 2.943, 22.621], [5.833, 1.072, 19.379], [1.863, 6.435, 24.207], [5.966, 4.69, 24.631], [1.646, 5.267, 12.356], [2.9, 9.983, 20.557], [0.716, 4.686, 24.634], [1.863, 2.938, 24.207], [7.848, 0.718, 18.776], [8.361, 2.937, 22.622], [9.42, 1.185, 20.909], [4.419, 2.776, 18.927], [9.775, 8.185, 23.103], [7.113, 2.938, 24.208], [1.979, 4.725, 20.79], [2.884, 2.916, 20.444], [0.719, 8.186, 24.628], [4.525, 8.19, 23.103], [5.64, 9.939, 22.818], [6.683, 2.77, 20.148], [5.72, 4.492, 19.286], [6.305, 0.602, 14.026], [0.718, 1.188, 24.63], [8.36, 6.441, 22.621], [4.334, 1.178, 21.006], [9.954, 9.402, 18.63], [5.603, 8.283, 19.384], [3.159, 4.691, 24.579], [8.766, 6.475, 20.462], [0.389, 6.434, 22.818], [5.466, 8.563, 17.403], [1.916, 8.177, 19.993], [4.45, 4.607, 20.937], [8.562, 9.885, 20.216], [9.618, 8.233, 21.036], [0.391, 2.938, 22.817], [3.11, 9.937, 22.62], [7.548, 7.848, 19.519], [9.776, 4.686, 23.104], [6.481, 9.924, 20.364], [3.17, 4.227, 16.591], [3.91, 10.022, 16.884], [2.253, 6.074, 18.357], [8.41, 1.191, 24.579], [1.862, 9.936, 24.205], [0.802, 7.991, 18.239], [10.022, 6.337, 18.861], [10.369, 7.166, 16.436], [9.776, 1.188, 23.104], [5.968, 1.188, 24.633], [7.112, 6.439, 24.206], [8.65, 2.984, 20.327], [3.16, 8.188, 24.578], [3.032, 6.311, 20.413], [3.16, 1.19, 24.573], [4.814, 6.373, 19.135], [8.407, 4.689, 24.576], [4.525, 4.689, 23.104], [1.903, 3.311, 18.679], [8.411, 8.188, 24.579], [8.36, 9.94, 22.622], [4.572, 2.73, 16.797], [5.639, 2.938, 22.819], [3.11, 6.438, 22.621], [5.968, 8.191, 24.63], [2.381, 6.326, 14.91], [0.387, 9.937, 22.818], [0.674, 4.527, 16.839], [4.528, 1.188, 23.102], [7.114, 9.938, 24.208], [5.639, 6.44, 22.816], [9.556, 4.635, 21.052], [5.069, 9.673, 13.117], [9.345, 3.272, 18.431], [4.289, 8.173, 20.995], [9.285, 5.033, 17.327], [3.075, 1.322, 16.438], [4.646, 6.472, 16.037], [2.146, 9.143, 17.283], [0.99, 2.294, 11.239], [2.768, 6.132, 11.036], [1.847, 1.099, 20.192], [0.568, 1.229, 17.674], [0.523, 6.735, 14.513], [7.704, 9.904, 16.494], [4.199, 10.041, 19.011], [7.567, 5.114, 19.523], [4.469, 9.322, 15.056], [2.297, 3.172, 13.955], [9.76, 10.482, 15.181], [6.302, 2.747, 12.385]]}, "structure_after_r2SCAN": {"cell_angstrom": [10.5, 10.5, 30.0], "elements": "Si O Si O Si O Si Si O O O Si O Si O O O Si O O O O Si O Si O O O O Si O O O O O O Si Si Si Si Si O O O O O Si O O O O O O O O O Si O O O Si Si O O O Si O Si O O Si Si O O Hf Hf O O Hf O Hf O O O O Hf Hf O Hf O Hf O O Hf O O O O O Hf O Hf O O O O Hf O O O O Hf O O Hf O O Hf Hf O O Hf O Hf Hf O Hf O O O Hf O O O Hf O O O O O O Hf Hf O O Po O O Po O Ba O O Po O Ba Po Ba O O O Ba O O", "tags": "01010000111111011111110110011001001011101000011110000010000101001101001012122112212112211222111221112121111122121111221112221212122122122212122211111111111111111111", "positions_angstrom": [[3.743, 9.258, 7.464], [3.046, 0.943, 12.411], [0.996, 9.025, 6.622], [3.126, 4.754, 9.627], [5.669, 6.847, 7.63], [3.729, 0.395, 7.677], [1.188, 6.043, 6.303], [9.689, 3.949, 6.072], [9.188, 9.05, 12.659], [8.535, 8.402, 10.095], [8.122, 2.674, 14.285], [8.725, 1.368, 9.511], [1.438, 7.479, 10.37], [10.315, 3.298, 11.026], [6.398, 7.084, 9.055], [5.475, 2.625, 14.648], [6.39, 7.495, 13.522], [2.652, 4.364, 17.62], [0.258, 4.578, 10.11], [5.677, 5.124, 12.708], [6.514, 4.031, 17.16], [9.836, 3.737, 12.507], [3.985, 4.706, 6.424], [1.144, 8.446, 13.514], [6.711, 2.05, 13.79], [5.349, 4.508, 5.499], [6.988, 3.467, 7.332], [8.892, 0.317, 10.7], [0.506, 0.4, 12.718], [10.188, 5.199, 8.737], [9.614, 4.097, 7.699], [8.983, 2.778, 10.248], [8.946, 6.193, 9.022], [3.477, 3.138, 6.663], [4.183, 3.294, 11.457], [4.702, 2.614, 8.745], [6.965, 6.172, 12.803], [8.349, 9.438, 11.33], [4.369, 3.733, 9.844], [4.295, 1.884, 7.36], [9.0, 3.998, 13.883], [2.595, 9.152, 6.315], [4.532, 5.652, 7.675], [8.241, 4.316, 5.366], [0.747, 9.041, 8.233], [5.876, 4.341, 10.187], [5.723, 3.823, 11.737], [6.758, 9.462, 11.582], [10.01, 4.313, 15.058], [8.18, 1.117, 6.328], [0.695, 7.567, 5.956], [9.844, 1.242, 8.337], [0.072, 10.287, 6.134], [0.232, 5.026, 5.485], [1.679, 10.17, 10.437], [2.716, 5.594, 5.899], [6.854, 4.629, 6.181], [5.634, 1.477, 6.548], [7.288, 1.22, 8.739], [8.041, 5.341, 13.69], [9.772, 1.103, 6.686], [10.477, 9.619, 13.556], [5.046, 8.304, 7.127], [3.22, 8.6, 8.857], [7.543, 6.34, 11.313], [7.828, 6.983, 9.852], [6.85, 6.189, 6.691], [1.726, 8.859, 9.518], [0.929, 5.877, 7.914], [10.278, 2.436, 5.888], [1.663, 0.785, 11.656], [7.044, 1.832, 7.243], [6.28, 0.779, 17.25], [3.895, 2.622, 22.537], [6.554, 0.885, 19.359], [2.647, 6.114, 24.123], [6.75, 4.368, 24.547], [1.837, 5.211, 12.326], [3.647, 9.697, 20.507], [1.5, 4.364, 24.55], [2.647, 2.616, 24.123], [8.644, 0.686, 18.931], [9.145, 2.615, 22.538], [10.271, 0.845, 20.879], [5.114, 2.564, 18.85], [10.558, 7.864, 23.019], [7.897, 2.616, 24.124], [2.712, 4.466, 20.718], [3.612, 2.684, 20.375], [1.502, 7.864, 24.544], [5.309, 7.868, 23.019], [6.424, 9.618, 22.734], [7.387, 2.621, 20.102], [6.446, 4.272, 19.166], [6.696, 0.422, 13.851], [1.502, 0.866, 24.546], [9.144, 6.119, 22.537], [5.107, 0.91, 20.927], [10.625, 9.184, 18.61], [6.344, 8.024, 19.316], [3.943, 4.37, 24.495], [9.497, 6.156, 20.4], [1.173, 6.112, 22.734], [6.206, 8.334, 17.336], [2.658, 7.91, 19.989], [5.192, 4.347, 20.837], [9.3, 9.579, 20.251], [10.388, 7.905, 20.949], [1.175, 2.616, 22.733], [3.893, 9.615, 22.536], [8.284, 7.602, 19.508], [10.56, 4.364, 23.02], [7.234, 9.688, 20.24], [3.791, 4.006, 16.487], [4.604, 9.824, 16.924], [2.95, 5.838, 18.272], [9.194, 0.87, 24.495], [2.646, 9.614, 24.12], [1.486, 7.758, 18.256], [10.744, 6.082, 18.785], [11.125, 7.237, 16.401], [10.56, 0.867, 23.02], [6.751, 0.866, 24.549], [7.895, 6.117, 24.122], [9.362, 2.547, 20.255], [3.944, 7.866, 24.494], [3.775, 6.045, 20.353], [3.943, 0.868, 24.488], [5.523, 6.127, 19.018], [9.191, 4.367, 24.492], [5.309, 4.368, 23.02], [2.562, 3.094, 18.596], [9.194, 7.867, 24.495], [9.143, 9.618, 22.538], [5.21, 2.505, 16.732], [6.423, 2.617, 22.735], [3.894, 6.117, 22.537], [6.752, 7.869, 24.546], [3.004, 6.389, 14.664], [1.171, 9.615, 22.734], [1.305, 4.412, 16.704], [5.311, 0.866, 23.018], [7.897, 9.617, 24.124], [6.423, 6.118, 22.732], [10.209, 4.287, 20.922], [5.413, 9.443, 13.164], [10.054, 2.984, 18.331], [5.059, 7.88, 20.919], [9.892, 4.732, 17.366], [3.722, 1.084, 16.489], [5.174, 6.286, 16.063], [2.861, 8.946, 17.37], [1.058, 2.243, 11.08], [2.883, 6.217, 11.093], [2.631, 0.831, 20.102], [1.305, 0.95, 17.738], [1.08, 6.631, 14.536], [8.471, 9.608, 16.725], [4.967, 9.769, 18.987], [8.292, 4.969, 19.232], [4.981, 9.108, 15.09], [2.766, 3.058, 13.932], [10.108, 10.053, 15.027], [6.617, 2.605, 12.24]]}, "run_times": ["melt and quench of 2 cells with the learned potential PET-MAD, 64 runs (164 atoms): 2,503 to 6,316 s each on 4 vCPUs (AMD EPYC, Intel Xeon).", "r²SCAN relaxation, 127 runs (164 atoms): 469 to 2,619 s each on 16 vCPUs (AMD EPYC, Intel Xeon).", "HSE06 single point, 4 runs (164 atoms): 750 to 1,124 s each on 16 vCPUs (AMD EPYC, Intel Xeon)."]}